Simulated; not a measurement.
{"film": "amorphous In–Zn oxide (In:Zn = 2:1)", "defect": "one added H", "method": "Plane-wave PAW DFT in VASP 6.6.1, with the potentials In_d, Ga_d_GW, Zn, O and H, at 450 eV, in a periodic amorphous cell of about 72 metal atoms, made self-consistent at the one k-point (¼, ¼, ¼). Each run begins with a rough one in PBEsol, which in a charged cell gives a BRMIX warning, as it starts from neutral atoms. Every run is a single point at a structure that r²SCAN relaxed in our DFT code, in a cell that a learned potential had quenched. A defect's structure is a minimum from a search about one site. It needn't be the lowest there, nor its charge the stable one. The cell has one defect for about 100 O, and a uniform background cancels any charge. Its O are matched to the perfect film's by the least movement, which also names any vacant site, and a distance from the defect is from the nearest of that site and its H. r²SCAN and LAK are meta-GGAs, and HSE06 is a screened hybrid. A quadrupole coupling, as NMR sees it, is C_Q = eQV_zz/h, where V_zz is the largest principal value in size of the electric field gradient at the nucleus, with the atoms at rest and no spin. η is that tensor's asymmetry, from 0 to 1, and near 1 the sign of C_Q means little. Q is 2.85783 for ²H, −25.58 for ¹⁷O, 772 for ¹¹⁵In, 107 for ⁷¹Ga and 122 for ⁶⁷Zn, in mb (Pyykkö, Mol. Phys. 116, 1328, 2018), the last good to 8%. The cores are frozen, so their polarisation is left out. The atoms described are any H, any hydroxyl's O, the nearest metal to any H on metal and, where electrons are trapped, the nearby metal or pair of metals whose spheres gain most s electrons in r²SCAN. Beside an H, those must also match the metals that hold the electrons in our DFT code. If that leaves no O or no metal, the most changed one is added, which is that within 4 Å whose 1s level the defect moves most, up or down. In, Ga and Zn count as bonded to O within 2.65, 2.35 and 2.5 Å, and to H within 2.45, 2.2 and 2.25, and H to O within 1.3.", "film's_making": "The film is modelled by 8 cubic, periodic and stoichiometric cells of 168 atoms, with no surface and no hydrogen of their own. A learned potential cooled each from a melt, at 30 K/ps from 1,900 to 700 K, at no pressure. Most compositions were cooled more slowly, but those like this one then tend to crystallise. r²SCAN relaxed the cells to zero pressure, though a cube keeps a shear stress of about 1 GPa, and aged them: it put a vacancy (neutral, and +2) or a proton at each O, or a hydride beside each metal atom, relaxed, undid that and relaxed again, and kept any form that was over 0.04 eV lower with no O–O or metal–metal bond. A wider search can still find lower ones. A sputtered or ALD film isn't made so, and its structure may differ.", "known_errors": "Against PySCF's r²SCAN with all electrons in 11 small molecules, the gradients at In, Ga and Zn were on average 10 to 12% too small with the usual potentials, and 2 to 4% with semicore ones, which free the next s and p shells. With either they were about 4% too small at O, and 3% too large at H. In four cells of amorphous InGaZnO₄, semicore potentials raised In's by 10%, Ga's by 9% and Zn's by 4%. No value here is corrected for that. In five defects' cells with the usual potentials, a cutoff of 600 eV or four k-points moved an element's in r²SCAN by under 1% on average. No larger cell was tried, and no second code has repeated a film.", "lab_check": "Against seven measured couplings of Zn, Ga and O in crystalline oxides and hydroxides, r²SCAN's median miss was 20%, which misses our bar of 15%, LAK's 20% and HSE06's 18%. r²SCAN's were 20 to 26% too small at three Ga, 43% at the one Zn, and up to 17% too large at three O. With semicore potentials, which we tried afterwards, its median miss was 18%. We found none at In or H, or in a film.", "series": "Quadrupole couplings: added H atoms in amorphous In–Zn oxide (In:Zn = 2:1)", "cell": {"name": "cell 3, site 147", "atoms_with_no_defect": "In48 Zn24 O96", "side_Å": 13.03, "film's_density_g/cm³": 6.48}, "charge": "+1", "hydrogen_is": "a hydroxyl", "atoms_within_4_Å_of_the_defect_or_described_below,_by_their_numbers_in_this_cell,_xyz_in_Å": "H 168: 0.00 0.00 0.00; O 103: -0.79 0.57 0.10; O 136: 1.53 0.01 1.32; O 105: 0.21 -2.45 -0.14; In 11: -0.15 1.37 2.16; Zn 68: -2.61 -0.04 -0.27; In 8: 0.67 -1.78 1.86; In 22: -0.77 2.03 -1.67; O 102: 1.58 -1.03 -2.16; O 142: 1.32 2.26 -1.36; In 34: -0.48 -1.60 -2.44; O 149: -1.28 0.33 -2.67; O 159: -0.70 -0.58 3.04; Zn 67: 2.35 0.80 -2.02; O 147: -0.39 3.21 1.06; O 85: -3.08 -0.97 1.44; O 83: -2.90 1.90 -1.06; In 24: 2.08 -2.82 -1.11; In 1: 1.67 3.33 0.53; O 77: 1.67 2.25 2.78", "about_this_form": ["The film doesn't go back once this defect is undone, so its changes include a lasting rearrangement."], "nuclei": [{"nucleus": "²H of atom 168", "is": "a hydroxyl's H", "neighbours_(and_how_many_O_each_metal_has)": "nearest O at 0.975 and 2.02 Å; its O has Zn at 1.96 Å (4 O), In at 2.30 Å (6 O), In at 2.30 Å (5 O)", "C_Q_MHz": {"r²SCAN": 0.266, "LAK": 0.266, "HSE06": 0.268}, "η": {"r²SCAN": 0.04, "LAK": 0.05, "HSE06": 0.04}}, {"nucleus": "¹⁷O of atom 103", "is": "a hydroxyl's O", "neighbours_(and_how_many_O_each_metal_has)": "Zn at 1.96 Å (4 O), In at 2.30 Å (6 O), In at 2.30 Å (5 O); H at 0.975 Å", "from_the_defect_Å": 0.98, "in_the_perfect_film": "Zn at 1.94 Å (4 O), In at 2.17 Å (5 O), In at 2.28 Å (5 O), In at 2.33 Å (5 O)", "moved_from_there_Å": 0.22, "in_the_perfect_film_in_r²SCAN": {"C_Q_MHz": 2.11, "η": 0.97}, "C_Q_MHz": {"r²SCAN": -5.69, "LAK": -5.99, "HSE06": -5.69}, "η": {"r²SCAN": 0.23, "LAK": 0.2, "HSE06": 0.23}}, {"nucleus": "¹¹⁵In of atom 34", "is": "the most changed metal within 4 Å", "neighbours": "O at 2.10, 2.13, 2.16, 2.16, 2.22 and 2.54 Å; nearest metal In at 3.13 Å", "from_the_defect_Å": 2.95, "in_the_perfect_film": "O at 2.10, 2.15, 2.19, 2.20, 2.23 and 2.23 Å; nearest metal In at 3.12 Å", "moved_from_there_Å": 0.03, "in_the_perfect_film_in_r²SCAN": {"C_Q_MHz": 172, "η": 0.44}, "C_Q_MHz": {"r²SCAN": 252, "LAK": 251, "HSE06": 267}, "η": {"r²SCAN": 0.08, "LAK": 0.08, "HSE06": 0.08}}], "other_atoms_within_4_Å": {"columns": "the atom (and its neighbours), its distance from the defect in Å, C_Q in MHz in the perfect film in r²SCAN, the same here in r²SCAN, LAK and HSE06, and η here in r²SCAN", "rows": ["O 136 (In3, was In2Zn) 2.02 5.28 3.51 3.23 3.72 0.88", "O 105 (In4) 2.46 -1.60 -1.98 -1.99 -2.02 0.74", "In 11 (6 O, was 5 O) 2.56 -145 162 160 171 0.53", "Zn 68 (4 O) 2.62 41.6 40.4 41.2 40.6 0.41", "In 8 (5 O) 2.66 312 308 303 326 0.72", "In 22 (5 O) 2.74 -240 -223 -220 -235 0.65", "O 102 (In2Zn2) 2.86 1.45 1.92 1.77 2.04 0.56", "O 142 (In3Zn) 2.95 -1.13 1.93 1.78 2.01 0.15", "O 149 (In3) 2.98 3.99 3.85 3.51 4.15 0.57", "O 159 (In3Zn) 3.17 2.83 2.43 2.26 2.59 0.73", "Zn 67 (4 O) 3.20 -8.2 18.9 19.3 19.4 0.81", "O 147 (In3, was In3Zn) 3.40 2.02 3.06 2.86 3.27 0.51", "O 85 (InZn3) 3.54 -1.49 -1.37 -1.33 -1.40 0.37", "O 83 (In2Zn2) 3.62 -3.29 -3.31 -3.10 -3.50 0.51", "In 24 (5 O) 3.68 199 189 186 197 0.60", "In 1 (6 O) 3.76 -136 -198 -197 -210 0.82", "O 77 (In4) 3.95 2.24 2.67 2.44 2.85 0.64"]}, "run_times": ["r²SCAN ground state, with core levels and field gradients, in VASP, 2 runs (168 to 169 atoms): 655 to 779 s each on 16 vCPUs (AMD EPYC, Intel Xeon).", "LAK ground state, with core levels and field gradients, in VASP (169 atoms): 752 s on 16 vCPUs (AMD EPYC).", "HSE06 ground state, with core levels and field gradients, in VASP (169 atoms): 3,284 s on 16 vCPUs (Intel Xeon)."]}